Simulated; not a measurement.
{"material": "Ti₂N on c-BN(001)", "family": "contacts to nitride semiconductors", "design": {"semiconductor": "c-BN", "face": "(001)", "contact": "Ti2N"}, "name": "Ti₂N on c-BN(001)", "semiconductor": "c-BN", "semiconductor_face": "(001)", "contact": "Ti2N", "contact_structure": "relaxed from COD 1100031", "contact_space_group": "P4_2/mnm", "spin": "none, so any magnetic order is left out", "terminating_element": null, "segregated_element": null, "method": "Periodic cells of alternating semiconductor and contact, each with two interfaces and its own orientation of the contact, which takes the strain. The learned potential PET-MAD chose each cell's endings and arrangement. Our DFT code then relaxed all but the semiconductor's middle in r²SCAN (PAW, 480 eV). A barrier joins r²SCAN's Fermi level to the bulk's HSE06 band edges through the electrostatic potential in that middle, with spin–orbit coupling in the valence edge. It and the interface energy are means of the cell's two interfaces. The interface energy is against the bulk semiconductor and the strained contact, whose strain energy is the learned potential's, at the chemical potentials given, which are in the middle of any range that is left free, and against the pure element for any added atoms. That with no reservoir has each cell at the potentials that favour it least, of those that the two crystals allow. A relaxation has settled once its forces are under 0.12 eV/Å and the next step promises under 0.03 eV, or once they are under 0.35 eV/Å and two steps have gained under 0.03 eV.", "check_against_measurements": {"summary": "This method failed its comparison with measurements on such contacts. Against published electron barriers of 13 contacts on GaN and AlN, it was 1.16 eV off (root mean square), though studies of n-type and p-type layers differ by more than that among themselves. Within one study, the difference between two contacts was 1.00 eV off, which is worse than the 0.42 eV of predicting none. AlGaN₂, BN, most compounds and interface energies are unchecked. That comparison came before the search was made to favour stoichiometric faces, and a rerun of most of its cases was still worse than predicting none. The calculated gaps of GaN and AlN are 3.15 and 5.61 eV, against a measured 3.43 (Liu et al., MRS Proceedings) and 6.02 (Physical Review B 82, 075208, 2010). So these values are this method's, and aren't known to be a real contact's.", "properties": {}}, "notes": ["with one cell, the barrier is that of the arrangement found, and another search could give a different one", "every interface is clean and at 0 K; the search lets the outer 3 to 4 Å of each crystal mix, which for a reactive metal can take up most or all of the contact, as that may be only 11 Å thick", "the search is short and can miss the lowest arrangement, and the barriers have no image lowering or band bending", "the k-mesh is shifted to leave out the zone's centre, so states at a band's very edge aren't sampled; a negative barrier means that the Fermi level lies in the band, and its size is rough", "VASP supplied the band edges' small steps from the k-mesh to the true extrema, and the spin–orbit shift"], "electron_barrier_eV": 3.43, "hole_barrier_eV": 2.35, "hse06_band_gap_eV": 5.78, "interface_energy_J_per_m2": 2.36, "interface_energy_with_no_reservoir_J_per_m2": 3.28, "values_are": "means over the cells", "cells_without_a_result": 0, "barrier_standard_error_eV": 0.27, "barrier_standard_error_is": "from the 0.27 eV by which such a contact's cells usually scatter", "chemical_potentials_against_the_elements_eV": {"B": -1.32, "N": -1.32, "Ti": -1.54}, "cells": [{"contact_face": "(100)", "contact_strains_percent": [3.5, -1.4], "area_angstrom2": 45.7, "formula": "B63N85Ti36", "electron_barrier_eV": 3.43, "hole_barrier_eV": 2.35, "interface_energy_J_per_m2": 2.36, "rough_electron_barriers_at_the_semiconductors_upper_and_lower_faces_from_the_field_in_its_middle_eV": [3.29, 3.58], "k_mesh": [6, 4, 1], "largest_force_eV_per_angstrom": 0.214, "relaxation_settled": true, "thickest_mixed_layer_angstrom": 0.0, "contact_atoms": 51, "contact_atoms_over_3.6_angstrom_from_the_semiconductors": 33, "structure_from_the_learned_potential": {"lattice_angstrom": [[2.555, 5.11, 0.0], [-7.665, 2.555, 0.0], [2.474, 0.27, 31.12]], "species": ["Ti", "Ti", "Ti", "Ti", "Ti", "Ti", "N", "N", "N", "Ti", "Ti", "Ti", "Ti", "Ti", "Ti", "N", "N", "N", "N", "N", "N", "N", "B", "B", "B", "B", "B", "B", "B", "N", "N", "N", "N", "N", "N", "N", "B", "B", "B", "B", "B", "B", "B", "N", "N", "N", "N", "N", "N", "N", "B", "B", "B", "B", "B", "B", "B", "N", "N", "N", "N", "N", "N", "N", "B", "B", "B", "B", "B", "B", "B", "N", "N", "N", "N", "N", "N", "N", "B", "B", "B", "B", "B", "B", "B", "N", "N", "N", "N", "N", "N", "N", "B", "B", "B", "B", "B", "B", "B", "N", "N", "N", "N", "N", "N", "N", "B", "B", "B", "B", "B", "B", "B", "N", "N", "N", "N", "N", "N", "N", "B", "B", "B", "B", "B", "B", "B", "N", "N", "N", "N", "N", "N", "N", "B", "B", "B", "B", "B", "B", "B", "N", "N", "N", "N", "N", "N", "N", "Ti", "Ti", "Ti", "Ti", "Ti", "Ti", "N", "N", "N", "Ti", "Ti", "Ti", "Ti", "Ti", "Ti", "N", "N", "N", "Ti", "Ti", "Ti", "Ti", "Ti", "Ti", "N", "N", "N", "Ti", "Ti", "Ti", "Ti", "Ti", "Ti", "N", "N", "N"], "cartesian_positions_angstrom": [[-0.67, 4.812, -12.071], [1.024, 2.237, -12.062], [-4.935, 2.244, -12.06], [-3.662, 4.781, -11.843], [2.284, 4.822, -11.815], [-1.923, 2.27, -11.768], [-3.585, 3.064, -10.78], [-5.3, 5.547, -10.748], [0.651, 5.634, -10.693], [-3.563, 1.266, -9.653], [0.872, 3.866, -9.595], [-3.867, 6.436, -9.602], [-5.132, 3.865, -9.427], [-0.438, 1.269, -9.328], [-2.347, 3.804, -9.264], [-3.826, 5.085, -8.18], [1.23, 2.539, -8.145], [-6.404, 2.603, -8.16], [-3.814, 2.588, -8.14], [-1.278, 5.112, -8.119], [-1.305, 2.552, -8.073], [1.286, 5.105, -8.056], [-5.105, 2.585, -7.243], [-5.127, 5.095, -7.243], [-0.006, 5.108, -7.236], [-2.55, 5.12, -7.228], [-0.015, 2.552, -7.207], [2.552, 5.116, -7.215], [-2.568, 2.551, -7.19], [-2.564, 6.404, -6.335], [-5.099, 6.383, -6.333], [-5.113, 3.84, -6.306], [-0.002, 3.833, -6.304], [-2.57, 1.271, -6.3], [-2.556, 3.848, -6.288], [-0.007, 1.273, -6.286], [-3.834, 6.384, -5.417], [1.28, 3.827, -5.416], [-6.394, 3.831, -5.401], [-1.287, 6.392, -5.407], [-3.833, 3.837, -5.397], [-1.275, 3.837, -5.398], [-1.285, 1.27, -5.396], [1.28, 5.099, -4.512], [-3.834, 2.555, -4.508], [-3.828, 5.114, -4.51], [-6.386, 2.551, -4.517], [-1.287, 5.115, -4.509], [-6.388, 5.11, -4.508], [-1.278, 2.554, -4.508], [2.558, 5.105, -3.612], [-0.001, 2.557, -3.605], [-5.111, 2.549, -3.611], [-5.107, 5.116, -3.609], [-0.001, 5.109, -3.613], [-2.554, 2.555, -3.607], [-2.557, 5.114, -3.604], [0.0, 1.278, -2.71], [0.0, 3.832, -2.71], [-5.11, 3.832, -2.71], [-5.11, 6.387, -2.71], [-2.555, 1.278, -2.71], [-2.555, 3.832, -2.71], [-2.555, 6.387, -2.71], [-3.832, 6.387, -1.807], [-6.387, 3.832, -1.807], [-1.278, 6.387, -1.807], [-3.832, 3.832, -1.807], [1.278, 3.832, -1.807], [-1.278, 1.278, -1.807], [-1.278, 3.832, -1.807], [-6.387, 2.555, -0.903], [-6.387, 5.11, -0.903], [-3.832, 2.555, -0.903], [-3.832, 5.11, -0.903], [1.278, 5.11, -0.903], [-1.278, 2.555, -0.903], [-1.278, 5.11, -0.903], [-2.555, 5.11, 0.0], [-5.11, 2.555, 0.0], [0.0, 5.11, 0.0], [-2.555, 2.555, 0.0], [-5.11, 5.11, 0.0], [0.0, 0.0, 0.0], [0.0, 2.555, 0.0], [-2.555, 6.387, 0.903], [-5.11, 3.832, 0.903], [-2.555, 1.278, 0.903], [-2.555, 3.832, 0.903], [-5.11, 6.387, 0.903], [0.0, 1.278, 0.903], [0.0, 3.832, 0.903], [-1.278, 3.832, 1.807], [-1.278, 6.387, 1.807], [1.278, 3.832, 1.807], [-1.278, 1.278, 1.807], [-3.832, 3.832, 1.807], [-3.832, 6.387, 1.807], [-6.387, 3.832, 1.807], [-1.278, 5.11, 2.71], [-3.832, 2.555, 2.71], [1.278, 5.11, 2.71], [-1.278, 2.555, 2.71], [-3.832, 5.11, 2.71], [-6.387, 2.555, 2.71], [-6.387, 5.11, 2.71], [-0.004, 2.559, 3.603], [-0.005, 5.116, 3.607], [-5.103, 5.11, 3.608], [0.003, 0.004, 3.599], [-2.554, 2.552, 3.608], [-2.554, 5.106, 3.612], [-5.108, 2.553, 3.607], [-5.103, 6.394, 4.504], [-0.002, 3.834, 4.508], [-2.544, 6.388, 4.519], [-0.0, 1.282, 4.51], [-5.104, 3.828, 4.515], [-2.549, 3.824, 4.52], [-2.55, 1.282, 4.52], [1.279, 3.84, 5.386], [-3.822, 6.376, 5.399], [-6.383, 3.832, 5.395], [-1.276, 3.831, 5.414], [-1.277, 1.281, 5.406], [-3.826, 3.825, 5.419], [-3.82, 1.272, 5.421], [1.287, 5.108, 6.287], [1.266, 2.566, 6.294], [-3.834, 5.102, 6.304], [-6.362, 2.549, 6.301], [-1.268, 5.105, 6.316], [-1.282, 2.561, 6.343], [-3.818, 2.542, 6.37], [-7.62, 2.554, 7.184], [-5.147, 5.116, 7.209], [-2.553, 5.105, 7.22], [0.031, 5.094, 7.229], [-0.007, 2.571, 7.229], [-2.542, 2.554, 7.271], [-5.11, 2.543, 7.256], [0.005, 1.284, 8.046], [-5.086, 6.39, 8.083], [-5.172, 3.856, 8.142], [-2.571, 6.327, 8.15], [0.056, 3.89, 8.163], [-2.564, 3.885, 8.191], [-2.496, 1.188, 8.194], [-4.029, 5.113, 9.277], [1.643, 5.133, 9.316], [-1.246, 5.058, 9.434], [0.471, 2.469, 9.588], [-2.506, 2.504, 9.641], [-5.412, 2.531, 9.67], [-7.04, 3.297, 10.696], [-1.074, 3.37, 10.75], [-2.805, 5.877, 10.784], [-4.468, 6.671, 11.782], [-0.999, 1.559, 11.812], [-2.715, 4.164, 11.855], [-3.99, 1.593, 12.044], [0.262, 4.146, 12.044], [-5.711, 4.126, 12.074], [-4.086, 3.324, 13.15], [-5.792, 5.876, 13.141], [0.181, 5.887, 13.133], [-4.157, 5.082, 14.218], [1.82, 5.083, 14.203], [-2.447, 2.522, 14.223], [-5.429, 2.528, 14.492], [0.538, 2.53, 14.488], [-1.17, 5.08, 14.475], [-2.808, 5.876, 15.558], [-7.066, 3.324, 15.559], [-1.103, 3.33, 15.559], [-4.453, 6.674, 16.631], [-1.044, 1.564, 16.622], [-2.745, 4.124, 16.638], [-4.021, 1.571, 16.899], [-5.737, 4.122, 16.918], [0.239, 4.12, 16.908], [-4.092, 3.318, 17.984], [-5.788, 5.884, 17.985], [0.178, 5.881, 17.972]]}, "structure_relaxed_in_r2scan": {"lattice_angstrom": [[2.555, 5.11, 0.0], [-7.665, 2.555, 0.0], [2.352, 0.215, 31.237]], "species": ["Ti", "Ti", "Ti", "Ti", "Ti", "Ti", "N", "N", "N", "Ti", "Ti", "Ti", "Ti", "Ti", "Ti", "N", "N", "N", "N", "N", "N", "N", "B", "B", "B", "B", "B", "B", "B", "N", "N", "N", "N", "N", "N", "N", "B", "B", "B", "B", "B", "B", "B", "N", "N", "N", "N", "N", "N", "N", "B", "B", "B", "B", "B", "B", "B", "N", "N", "N", "N", "N", "N", "N", "B", "B", "B", "B", "B", "B", "B", "N", "N", "N", "N", "N", "N", "N", "B", "B", "B", "B", "B", "B", "B", "N", "N", "N", "N", "N", "N", "N", "B", "B", "B", "B", "B", "B", "B", "N", "N", "N", "N", "N", "N", "N", "B", "B", "B", "B", "B", "B", "B", "N", "N", "N", "N", "N", "N", "N", "B", "B", "B", "B", "B", "B", "B", "N", "N", "N", "N", "N", "N", "N", "B", "B", "B", "B", "B", "B", "B", "N", "N", "N", "N", "N", "N", "N", "Ti", "Ti", "Ti", "Ti", "Ti", "Ti", "N", "N", "N", "Ti", "Ti", "Ti", "Ti", "Ti", "Ti", "N", "N", "N", "Ti", "Ti", "Ti", "Ti", "Ti", "Ti", "N", "N", "N", "Ti", "Ti", "Ti", "Ti", "Ti", "Ti", "N", "N", "N"], "cartesian_positions_angstrom": [[-0.516, 4.887, -12.156], [1.15, 2.283, -12.132], [-4.81, 2.307, -12.136], [-3.528, 4.848, -11.785], [2.408, 4.873, -11.771], [-1.793, 2.335, -11.7], [-3.5, 3.097, -10.771], [-5.236, 5.547, -10.746], [0.715, 5.669, -10.679], [-3.584, 1.245, -9.705], [0.896, 3.874, -9.647], [-3.85, 6.438, -9.571], [-5.104, 3.83, -9.467], [-0.416, 1.284, -9.281], [-2.363, 3.801, -9.205], [-3.826, 5.078, -8.168], [1.237, 2.541, -8.174], [-6.389, 2.616, -8.151], [-3.814, 2.579, -8.159], [-1.263, 5.106, -8.139], [-1.292, 2.544, -8.067], [1.295, 5.107, -8.081], [-5.098, 2.575, -7.247], [-5.129, 5.098, -7.257], [0.004, 5.108, -7.247], [-2.54, 5.121, -7.229], [-0.001, 2.566, -7.212], [2.557, 5.107, -7.216], [-2.56, 2.532, -7.196], [-2.566, 6.396, -6.337], [-5.102, 6.374, -6.333], [-5.111, 3.837, -6.321], [0.001, 3.836, -6.312], [-2.566, 1.27, -6.308], [-2.56, 3.838, -6.303], [0.003, 1.278, -6.296], [-3.835, 6.382, -5.421], [1.276, 3.833, -5.423], [-6.387, 3.832, -5.412], [-1.284, 6.384, -5.421], [-3.836, 3.836, -5.413], [-1.28, 3.833, -5.413], [-1.277, 1.277, -5.413], [1.278, 5.109, -4.515], [-3.835, 2.552, -4.516], [-3.834, 5.109, -4.511], [-6.39, 2.552, -4.515], [-1.283, 5.11, -4.512], [-6.388, 5.112, -4.514], [-1.28, 2.555, -4.51], [2.552, 5.109, -3.613], [-0.002, 2.555, -3.611], [-5.111, 2.554, -3.615], [-5.114, 5.112, -3.613], [-0.001, 5.11, -3.614], [-2.556, 2.555, -3.612], [-2.556, 5.11, -3.611], [0.0, 1.278, -2.71], [0.0, 3.832, -2.71], [-5.11, 3.832, -2.71], [-5.11, 6.387, -2.71], [-2.555, 1.278, -2.71], [-2.555, 3.832, -2.71], [-2.555, 6.387, -2.71], [-3.832, 6.387, -1.807], [-6.387, 3.832, -1.807], [-1.278, 6.387, -1.807], [-3.832, 3.832, -1.807], [1.278, 3.832, -1.807], [-1.278, 1.278, -1.807], [-1.278, 3.832, -1.807], [-6.387, 2.555, -0.903], [-6.387, 5.11, -0.903], [-3.832, 2.555, -0.903], [-3.832, 5.11, -0.903], [1.278, 5.11, -0.903], [-1.278, 2.555, -0.903], [-1.278, 5.11, -0.903], [-2.555, 5.11, 0.0], [-5.11, 2.555, 0.0], [0.0, 5.11, 0.0], [-2.555, 2.555, 0.0], [-5.11, 5.11, 0.0], [0.0, 0.0, 0.0], [0.0, 2.555, 0.0], [-2.555, 6.387, 0.903], [-5.11, 3.832, 0.903], [-2.555, 1.278, 0.903], [-2.555, 3.832, 0.903], [-5.11, 6.387, 0.903], [0.0, 1.278, 0.903], [0.0, 3.832, 0.903], [-1.278, 3.832, 1.807], [-1.278, 6.387, 1.807], [1.278, 3.832, 1.807], [-1.278, 1.278, 1.807], [-3.832, 3.832, 1.807], [-3.832, 6.387, 1.807], [-6.387, 3.832, 1.807], [-1.278, 5.11, 2.71], [-3.832, 2.555, 2.71], [1.278, 5.11, 2.71], [-1.278, 2.555, 2.71], [-3.832, 5.11, 2.71], [-6.387, 2.555, 2.71], [-6.387, 5.11, 2.71], [-0.001, 2.555, 3.61], [-0.002, 5.109, 3.612], [-5.107, 5.112, 3.61], [-0.0, 0.0, 3.609], [-2.556, 2.554, 3.613], [-2.554, 5.11, 3.613], [-5.109, 2.555, 3.612], [-5.107, 6.389, 4.51], [-0.008, 3.831, 4.512], [-2.548, 6.388, 4.516], [-0.002, 1.279, 4.514], [-5.108, 3.831, 4.515], [-2.559, 3.83, 4.516], [-2.559, 1.281, 4.518], [1.273, 3.838, 5.401], [-3.825, 6.384, 5.408], [-6.386, 3.836, 5.409], [-1.286, 3.834, 5.42], [-1.282, 1.282, 5.417], [-3.833, 3.833, 5.425], [-3.829, 1.273, 5.431], [1.291, 5.112, 6.289], [1.256, 2.562, 6.304], [-3.839, 5.107, 6.306], [-6.362, 2.554, 6.308], [-1.271, 5.102, 6.316], [-1.292, 2.568, 6.344], [-3.829, 2.552, 6.356], [-7.62, 2.559, 7.17], [-5.162, 5.108, 7.195], [-2.548, 5.112, 7.228], [0.024, 5.09, 7.236], [-0.014, 2.572, 7.247], [-2.559, 2.553, 7.256], [-5.112, 2.544, 7.27], [-0.009, 1.286, 8.074], [-5.104, 6.389, 8.066], [-5.159, 3.846, 8.162], [-2.568, 6.34, 8.168], [0.048, 3.877, 8.189], [-2.566, 3.878, 8.186], [-2.539, 1.193, 8.176], [-4.026, 5.112, 9.212], [1.672, 5.097, 9.253], [-1.249, 5.044, 9.461], [0.476, 2.441, 9.673], [-2.527, 2.474, 9.626], [-5.399, 2.531, 9.742], [-7.114, 3.243, 10.712], [-1.118, 3.355, 10.751], [-2.885, 5.818, 10.774], [-4.6, 6.579, 11.705], [-1.126, 1.509, 11.783], [-2.842, 4.076, 11.798], [-4.119, 1.51, 12.126], [0.144, 4.081, 12.131], [-5.866, 4.029, 12.196], [-4.152, 3.278, 13.193], [-5.844, 5.843, 13.176], [0.128, 5.858, 13.179], [-4.149, 5.087, 14.186], [1.824, 5.08, 14.186], [-2.455, 2.53, 14.202], [-5.427, 2.538, 14.63], [0.532, 2.536, 14.613], [-1.171, 5.081, 14.602], [-2.86, 5.841, 15.623], [-7.121, 3.291, 15.627], [-1.16, 3.298, 15.62], [-4.556, 6.598, 16.639], [-1.146, 1.493, 16.621], [-2.857, 4.056, 16.639], [-4.123, 1.499, 17.048], [-5.848, 4.056, 17.062], [0.133, 4.054, 17.059], [-4.152, 3.278, 18.067], [-5.845, 5.85, 18.079], [0.13, 5.86, 18.053]]}}], "notes_on_the_results": {"notes": ["the search could add or remove atoms at the chemical potentials given, as if from a reservoir, and the interface energy includes what that gained; had the two crystals been their only source, with pure elements left over, the same cells would give 3.28 J/m², or less if those elements reacted in turn"]}, "run_times": ["structure search with the learned potential PET-MAD, 2 runs (101 to 184 atoms): 760 to 1,192 s each on 16 vCPUs (AMD EPYC).", "r²SCAN relaxation in our DFT code (184 atoms): 311 s on 16 vCPUs (AMD EPYC).", "r²SCAN single point in our DFT code (184 atoms): 624 s on 16 vCPUs (AMD EPYC)."]}